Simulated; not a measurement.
{"formula": "Sr2RuNbO6", "space_group": "I4/m", "property": "Bader charges", "method": {"name": "r²SCAN, with Bader's analysis of the density", "program": "our DFT code", "known_error": "In our tests on over 100 crystals, our DFT code's and VASP's mean charges of an element differed by 0.01 e in the median, and by about 0.3 e at most, in perchlorates, where our DFT code's match a calculation with all the electrons."}, "notes": ["A Bader charge is not an oxidation state: in a salt it's usually smaller, and in an alloy it also counts how the atoms share the space.", "Our own script averages the atoms' charges, and gives any maximum of the density on a bond between two like atoms of a non-metal or metalloid to those atoms.", "Electrons between the atoms, as in an electride, count as an atom's unless the density has a maximum there.", "The remaining notes are on the crystal's structure and ground state.", "Without a U, r²SCAN can turn an insulating oxide or halide with moments into a metal.", "r²SCAN can give a metal moments that are too large, or that the real one lacks, and can choose the wrong order."], "caution": "The crystal's structure or ground state is in some doubt; see the notes after the results.", "structure": {"cell": {"a": 5.59, "c": 8.038}, "sites": [["Sr", "4d", 0, 0.5, 0.25], ["Ru", "2a", 0, 0, 0], ["Nb", "2b", 0, 0, 0.5], ["O", "4e", 0, 0, 0.2535], ["O", "8h", 0.2185, 0.2851, 0]], "relaxed_in": "r²SCAN", "starting_structure": "a calculated one, made by putting other elements into a structure from the Materials Project or the Crystallography Open Database and relaxing it with the learned potential PET-OMat"}, "values": {"mean_charges_e": {"Sr": 1.64, "Ru": 1.62, "Nb": 2.74, "O": -1.27}, "mean_basin_volumes_Å3": {"Sr": 15.9, "Ru": 11.2, "Nb": 8.8, "O": 12.3}}, "ground_state": {"method": "r²SCAN", "program": "our DFT code", "energy_above_hull_meV_per_atom": 7, "magnetic_order": "ferromagnetic"}, "notes_on_the_results": {"notes": ["The remaining notes are on the crystal's structure and ground state.", "The Ru ions lie on a symmetry axis and, by a rough count from the net moment, may have their d level partly filled. Uniform strains that split it led to no clearly lower state, but no run started from a Jahn–Teller distortion that alternates from ion to ion. So r²SCAN could have missed a gap that needs such a distortion, or an order of the orbitals or charges.", "The ground state leaves out spin–orbit coupling, which is strong on Ru, and can change or remove the moments, and with them the order and any gap."]}, "run_times": {"this_property": ["Our DFT code, r²SCAN single point with Bader charges (10 atoms, 1,024 k-points, spin-polarised): 30 s on 16 vCPUs (AMD EPYC)."]}}